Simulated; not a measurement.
{"formula": "Cs2VS3", "space_group": "Cmcm", "property": "magnetic ground state among collinear orders", "method": {"name": "r²SCAN+rVV10", "program": "dft", "known_error": "On insulators without a U in our tests, it told rightly whether a magnet has a net moment or is an antiferromagnet in 124 of 135, missed measured ordered moments by 0.4 μB on average, and gave an order to 9 of 22 that really have none. Its competing phases and elements may have used any of our builds. Put on one zero, their energies agreed within 0.13 meV per atom in nine of ten, but about one magnetic run in fifty ended in another state."}, "notes": ["The moments are spins alone, and a site's is that within a sphere whose radius is about 0.4 of its atom's shortest bond.", "A label such as S1 counts that element's sites, in the structure's order.", "Without a U, the gap in r²SCAN+rVV10 of a compound with moments on an open d shell can be several times too narrow."], "caution": "Some of these results are doubtful; see the notes after them.", "structure": {"cell": {"a": 12.257, "b": 9.028, "c": 6.478}, "sites": [["Cs", "8g", 0.1576, 0.164, 0.25], ["V", "4c", 0, 0.5841, 0.25], ["S", "4c", 0, 0.8246, 0.25], ["S", "8e", 0.3758, 0, 0]], "relaxed_in": "r²SCAN+rVV10", "starting_structure": "a calculated one from the Alexandria database"}, "values": {"magnetic_order": "ferromagnetic", "kind_of_order_is_decided_in_this_method": false, "net_moment_μB_per_formula_unit": 1.0, "magnetisation_T": 0.065, "site_moments_μB": {"V": 1.0, "S1": -0.06, "S2": -0.05}, "list_of_orders": [{"order": "parallel spins", "energy_meV_per_magnetic_atom": 0}, {"order": "spins opposed in none of the V–V pairs at 3.58 Å and half at 7.55 Å", "energy_meV_per_magnetic_atom": 0.1}, {"order": "spins opposed in none of the V–V pairs at 3.58 Å and all at 7.55 Å", "energy_meV_per_magnetic_atom": 0.1}, {"order": "spins opposed in 1/4 of the V–V pairs at 3.58 Å and half at 7.55 Å", "energy_meV_per_magnetic_atom": 14.2}, {"order": "spins opposed in all of the V–V pairs at 3.58 Å and all at 7.55 Å", "energy_meV_per_magnetic_atom": 55}]}, "ground_state": {"method": "r²SCAN+rVV10", "program": "dft", "energy_above_hull_meV_per_atom": 27}, "notes_on_the_results": {"notes": ["By their coarse meshes of k-points, the list's energies can be several meV off.", "The magnetic order is undecided, since the lowest states are too close to rank with confidence. One of them has opposed spins and no net moment, and the values are for another.", "This is the lowest state found from nine collinear starts. The list's distances and energies, per V, are from rougher runs with fewer k-points, on the structure relaxed from parallel spins. With the full k-points, and relaxed only where that promised a gain, the best other state lies 0.1 meV per V higher. In the rougher runs, an opposed order at +0.1 meV per V has a gap in r²SCAN+rVV10 that is 0.05 eV wider than parallel spins'. The list leaves out further states, from +29 up."]}}